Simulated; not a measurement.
{"series": "Knocking S off a monolayer of MoS₂, from atom 33", "what_changes": "the kick's angle from the normal, at one azimuth", "about": "These values are gathered from the members' own records, and the series may have further members that aren't given here. A pair of members is compared in the methods that have both. The methods disagree on it if two put it in opposite orders, each by more than any stated margin, and it's otherwise too close to tell if one is within that margin. Signs are counted likewise. A percentage is null where the mean size is within the margin. Agreement between methods doesn't show that they're right.", "quantities": [{"quantity": "the least kick that takes it off, in eV", "methods_and_checks": ["Molecular dynamics in r²SCAN in VASP, on few k-points, with each threshold found to within 3%. Where surfaces are compared, each has one site, chosen for its few bonds to the host, and beside a foreign atom if any is. It needn't be the easiest site. A group's atoms all get the same velocity, and the threshold for a recoil of just one of them could be quite different. A sample was searched again in other functionals. Three thresholds in r²SCAN were checked against electron-beam damage. A threshold's largest part is the energy to free an atom, which was checked by 24 elements' cohesive energies, without zero-point or spin–orbit terms. In r²SCAN those are a mean of 0.36 eV (6%) off, and the differences between elements 0.51 eV (25%), of which 94% have the right sign. Those differences miss the mark of 20% that was set beforehand. The three thresholds meet theirs, which counts as a pass for a compound's bare sheet, though only one of them is such a sheet."], "members": [{"member": "0°", "r²SCAN": 6.35}, {"member": "25°", "r²SCAN": 6.66}, {"member": "50°", "note": "After a weaker kick it comes back while moving fast sideways, and might then bounce off. Its own record lists doubts.", "r²SCAN": 11.3}]}, {"quantity": "the frozen removal energy, in eV", "methods_and_checks": ["In VASP, on few k-points. The energy to take the kicked atoms far away with every atom frozen, theirs and the slab's, as single points on the r²SCAN structure. The slab and the free atoms are each neutral, and each the lowest that a few starting spins led to. The other methods start from r²SCAN's electronic states, and only rVV10 has long-range dispersion. Nothing relaxes, so it's more than a desorption energy. It can't be measured."], "members": [{"member": "0°", "r²SCAN": 6.03, "r²SCAN+rVV10": 6.25, "PBEsol": 6.65, "RPBE": 5.38, "HSE06": 6.08}, {"member": "25°", "r²SCAN": 6.03, "r²SCAN+rVV10": 6.25, "PBEsol": 6.65, "RPBE": 5.38, "HSE06": 6.08}, {"member": "50°", "note": "Its own record lists doubts.", "r²SCAN": 6.03, "r²SCAN+rVV10": 6.25, "PBEsol": 6.65, "RPBE": 5.38, "HSE06": 6.08}], "agreement": {"margin": 0.1, "all methods": {"on_each_member's_sign": {"agree": 3, "disagree": 0}, "on_each_pair's_order": {"agree": 0, "disagree": 0, "too_close_to_tell": 3}}, "r²SCAN+rVV10 against r²SCAN": {"on_each_member's_sign": {"agree": 3, "disagree": 0}, "on_each_pair's_order": {"agree": 0, "disagree": 0, "too_close_to_tell": 3}, "mean_difference": 0.22, "mean_absolute_difference_as_percent_of_the_mean_size": 3.6, "mean_absolute_difference_in_changes_between_members_as_percent_of_their_mean_size": null}, "PBEsol against r²SCAN": {"on_each_member's_sign": {"agree": 3, "disagree": 0}, "on_each_pair's_order": {"agree": 0, "disagree": 0, "too_close_to_tell": 3}, "mean_difference": 0.62, "mean_absolute_difference_as_percent_of_the_mean_size": 10.3, "mean_absolute_difference_in_changes_between_members_as_percent_of_their_mean_size": null}, "RPBE against r²SCAN": {"on_each_member's_sign": {"agree": 3, "disagree": 0}, "on_each_pair's_order": {"agree": 0, "disagree": 0, "too_close_to_tell": 3}, "mean_difference": -0.65, "mean_absolute_difference_as_percent_of_the_mean_size": 10.8, "mean_absolute_difference_in_changes_between_members_as_percent_of_their_mean_size": null}, "HSE06 against r²SCAN": {"on_each_member's_sign": {"agree": 3, "disagree": 0}, "on_each_pair's_order": {"agree": 0, "disagree": 0, "too_close_to_tell": 3}, "mean_difference": 0.05, "mean_absolute_difference_as_percent_of_the_mean_size": 0.8, "mean_absolute_difference_in_changes_between_members_as_percent_of_their_mean_size": null}}}]}